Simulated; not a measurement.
{"formula": "Ba4LaIr3O12", "space_group": "C2/m", "property": "band gap and magnetic moments under pressure", "method": {"name": "r²SCAN, from cells of slightly less and more volume with the shape and atoms relaxed, at 0 K", "program": "dft", "known_error": "In our tests of r²SCAN on nine mostly stiff crystals without moments, the gap's dE/d ln V was on average 1.0 eV from the measured one and its dE/dP 7 meV per GPa, though a soft crystal's error per GPa can be many times that, and those tests say nothing of a magnet's slopes."}, "notes": ["The remaining notes are on the crystal's structure and ground state.", "The ground state's two gaps alone don't show whether spin–orbit coupling has inverted the bands.", "The magnetic orders were compared without spin–orbit coupling, which is strong on Ir, and can change which is lowest.", "r²SCAN can choose the wrong magnetic order, or give one to a crystal that really has none."], "caution": "Some of these results are doubtful; see the notes after them.", "structure": {"cell": {"a": 10.251, "b": 5.995, "c": 10.751, "beta": 111.83}, "sites": [["Ba", "4i", 0.1281, 0, 0.3905], ["Ba", "4i", 0.2732, 0, 0.8428], ["La", "2a", 0, 0, 0], ["Ir", "2d", 0, 0.5, 0.5], ["Ir", "4i", 0.4324, 0, 0.2482], ["O", "4i", 0.2473, 0, 0.1127], ["O", "4i", 0.374, 0, 0.6061], ["O", "8j", 0.0111, 0.2641, 0.8465], ["O", "8j", 0.1129, 0.2637, 0.6328]], "relaxed_in": "r²SCAN", "starting_structure": "a guess, made by putting other elements into another crystal's structure, and relaxing or resizing it with learned potentials"}, "values": {"gap_slope_with_pressure_meV_per_GPa": -12.8, "gap_slope_with_log_volume_eV": 1.41, "least_direct_gap_slope_with_log_volume_eV": 1.19, "log_moment_slope_with_log_volume": 1.25, "hydrostatic_bulk_modulus_GPa": 110}, "ground_state": {"method": "r²SCAN", "program": "dft", "energy_above_hull_meV_per_atom": 0, "band_gap_eV": 0.14, "band_gap_with_spin_orbit_eV": 0.19, "magnetic_order": "antiferromagnetic"}, "notes_on_the_results": {"notes": ["With 1% less and more volume (steps of 0.01 in ln V), and the shape and atoms relaxed, in the same magnetic order, the pressure changes by +1.13 and −1.08 GPa, which is a bulk modulus of 110 GPa. Each 1% of volume changes a by 0.44%, b by 0.38% and c by 0.28%, and the angles too.", "The r²SCAN gap changes by −15 meV when squeezed and by +14 meV when stretched, so dE/d ln V is 1.41 eV and dE/dP is −12.8 meV per GPa.", "The least direct gap changes by −12 meV when squeezed and by +12 meV when stretched, so its dE/d ln V is 1.19 eV and its dE/dP is −10.7 meV per GPa.", "The integral of the spin density's size, which is 0.12 μB per atom, changes by −1.21% when squeezed and by +1.30% when stretched, so d ln m/d ln V is 1.25.", "Spin–orbit coupling may invert the bands, and these values, which leave it out, could then be far off.", "The remaining notes are on the crystal's structure and ground state.", "Without a U, the gap in r²SCAN of a compound with moments on an open d shell can be several times too narrow."]}, "run_times": {"this_property": ["r²SCAN relaxation in a fixed cell, 7 runs (20 atoms, 147 k-points, spin-polarised): from 48 s (1 step) to 2.7 min (7 steps) on 16 vCPUs (AMD EPYC), summing to 12 min.", "r²SCAN single point with band energies, 3 runs (20 atoms, 147 k-points, spin-polarised): from 53 s to 97 s (both of those: bands at 134 k-points) on 16 vCPUs (AMD EPYC), summing to 4.0 min.", "Together these used 4.4 vCPU-hours."]}}